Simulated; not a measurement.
{"formula": "Ti2IrCu", "space_group": "Fm-3m", "property": "relaxed structure and formation energy", "method": {"name": "r²SCAN", "program": "dft", "known_error": "On alloys and other crystals with few anions or none in our tests, it missed measured formation enthalpies by 0.05 eV per atom and volumes by 1.5% on average. Its competing phases and elements may have used any of our builds. Put on one zero, their energies agreed within 0.13 meV per atom in nine of ten, but about one magnetic run in fifty ended in another state."}, "notes": ["A learned potential took the relaxation's first steps, and DFT finished it. No distortion of lower symmetry was looked for, except any that an order of spins or orbitals brings, so the crystal may be unstable against one.", "The values with spin–orbit coupling rest on a further run, with no atom moved. All the others leave it out.", "The hull is built from a list of measured and predicted phases of these elements, in the same method. Most of those were relaxed by a learned potential and then loosely by DFT, which in a few left the potential's cell as it was.", "In our tests the cohesive energies of 22 transition metals missed by 0.4 eV per atom on average, and a compound carries its elements' errors in proportion.", "The states at the Fermi level are averaged over about 0.1 eV.", "The formation energy is relative to ω-Ti (lower in r²SCAN than its usual form), fcc Ir and fcc Cu.", "Our list of phases has no other structure of this formula, so none was compared.", "The relaxed crystal is itself among the listed phases, one from the Materials Project."], "values": {"formation_energy_eV_per_atom": -0.548, "energy_above_hull_meV_per_atom": 39, "cohesive_energy_eV_per_atom": 5.65, "band_gap_eV": 0.0, "states_at_fermi_level_per_eV_per_atom": 0.95, "unenhanced_sommerfeld_coefficient_mJ_per_K2_per_mol_of_atoms": 2.24, "density_g_per_cm3": 10.0, "volume_Å3_per_atom": 14.6, "magnetic_order": "none", "formation_energy_with_spin_orbit_eV_per_atom": -0.551, "band_gap_with_spin_orbit_eV": 0.0, "states_at_fermi_level_with_spin_orbit_per_eV_per_atom": 1.01, "dimensions_of_bonding": 3, "is_polar": false, "nearest_neighbours_Å": {"Ti–Cu": 2.67, "Ti–Ir": 2.67}, "neighbours": {"Ti": "4 Ir at 2.67 Å, 4 Cu at 2.67 Å and 6 Ti at 3.08 Å", "Ir": "8 Ti at 2.67 Å and 6 Cu at 3.08 Å", "Cu": "8 Ti at 2.67 Å and 6 Ir at 3.08 Å"}, "lowest_mixture_of_other_formulas": [{"formula": "Ti2Ir", "space_group": "I4/mmm", "share_of_atoms": 0.562, "formation_energy_eV_per_atom": -0.781, "structure_is_by_analogy": true}, {"formula": "TiCu4", "space_group": "Pnma", "share_of_atoms": 0.312, "formation_energy_eV_per_atom": -0.091, "structure_is_from": "the Materials Project"}, {"formula": "TiIr", "space_group": "Cmmm", "share_of_atoms": 0.125, "formation_energy_eV_per_atom": -0.957, "structure_is_from": "OQMD"}], "energy_above_that_mixture_meV_per_atom": 39}, "structure": {"cell": {"a": 6.158}, "sites": [["Ti", "8c", 0.25, 0.25, 0.25], ["Ir", "4a", 0, 0, 0], ["Cu", "4b", 0.5, 0.5, 0.5]], "relaxed_in": "r²SCAN", "before_relaxation": {"source": "a calculated one from the Materials Project", "space_group": "Fm-3m", "cell": {"a": 6.163}, "sites": [["Ti", "8c", 0.25, 0.25, 0.25], ["Ir", "4a", 0, 0, 0], ["Cu", "4b", 0.5, 0.5, 0.5]]}}, "notes_on_the_results": {"notes": ["No lower state came from starting with parallel or opposed spins."]}, "run_times": {"relaxation_and_ground_state": ["The learned potential PET-MAD, first guess at the structure, which DFT may not use (4 atoms): 14 s on 4 vCPUs (AMD EPYC).", "r²SCAN single point, 15 runs: from 3 s (4 atoms, 8×8×8 k-mesh, light settings) to 11 s (8 atoms, 256 k-points, spin-polarised, light settings) on 4 vCPUs (AMD EPYC), summing to 1.7 min.", "r²SCAN relaxation, 2 runs (4 atoms): 4 s (9×9×9 k-mesh, 4 steps) and 8 s (15×15×15 k-mesh, 5 steps) on 4 vCPUs (AMD EPYC).", "r²SCAN single point with band energies (4 atoms, 9×9×9 k-mesh, bands at 132 k-points): 5 s on 4 vCPUs (AMD EPYC).", "r²SCAN single point with density of states (4 atoms, 13×13×13 k-mesh): 7 s on 4 vCPUs (AMD EPYC).", "r²SCAN+SOC single point with density of states (4 atoms, 13×13×13 k-mesh): 8 s on 16 vCPUs (AMD EPYC).", "Together these used 11 vCPU-minutes."]}}